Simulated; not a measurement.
{"formula": "Ba2PtCuAl4", "space_group": "Amm2", "property": "electric field gradients and quadrupole couplings", "method": {"name": "r²SCAN", "program": "dft", "known_error": "These runs use's own PAW data, which differ from the ground state's."}, "notes": ["The gradients are for atoms at rest. Vzz is the tensor's principal value of largest size. A coupling is the size of eQVzz/h, for the isotope's tabulated quadrupole moment Q (Stone, IAEA, INDC(NDS)-0833, 2021). A site's number counts its element's sites in the structure's order.", "Spin–orbit coupling is left out, which can move the gradients at and beside Pt. In our tests it moved some heavy elements' by next to nothing, and Bi's in Bi₂Se₃ by over half.", "We haven't compared a gradient at Pt with measurement, so the known error doesn't cover it."], "caution": "Some of these results are doubtful; see the notes after them.", "structure": {"cell": {"a": 7.318, "b": 4.233, "c": 12.447}, "sites": [["Ba", "2a", 0, 0, 0], ["Ba", "2b", 0.5, 0, 0.082], ["Pt", "2a", 0, 0, 0.2661], ["Cu", "2b", 0.5, 0, 0.8134], ["Al", "4c", 0.1881, 0, 0.7321], ["Al", "4c", 0.3161, 0, 0.3528]], "relaxed_in": "r²SCAN", "starting_structure": "a calculated one from the Open Quantum Materials Database"}, "values": {"sites": {"Ba1": {"Vzz_1e21_V_per_m2": -16.1, "asymmetry": 0.93, "isotope": "137Ba", "quadrupole_coupling_size_MHz": 92.1, "highest_NQR_line_MHz": 52.3}, "Ba2": {"Vzz_1e21_V_per_m2": 14.4, "asymmetry": 0.64, "isotope": "137Ba", "quadrupole_coupling_size_MHz": 82.4, "highest_NQR_line_MHz": 43.9}, "Pt": {"Vzz_1e21_V_per_m2": 21.0, "asymmetry": 0.51, "Vzz_axis": "along c"}, "Cu": {"Vzz_1e21_V_per_m2": -1.46, "asymmetry": 0.98, "isotope": "63Cu", "quadrupole_coupling_size_MHz": 7.75, "highest_NQR_line_MHz": 4.45}, "Al1": {"Vzz_1e21_V_per_m2": 2.93, "asymmetry": 0.27, "isotope": "27Al", "quadrupole_coupling_size_MHz": 10.4, "highest_NQR_line_MHz": 3.08}, "Al2": {"Vzz_1e21_V_per_m2": 2.17, "asymmetry": 0.38, "isotope": "27Al", "quadrupole_coupling_size_MHz": 7.7, "highest_NQR_line_MHz": 2.25}}}, "ground_state": {"method": "r²SCAN", "program": "dft", "energy_above_hull_meV_per_atom": 7, "magnetic_order": "none"}, "notes_on_the_results": {"notes": ["By Löwdin's projections in the DFT code, Pt's d orbitals hold 9.06 electrons, and dxy + dx²−y² − (dxz + dyz)/2 − dz² is −0.12, with z along the axis of Vzz. These counts move charge from anions to cations, so they compare only between sites with like neighbours, and to about 0.03 electron. A positive imbalance makes Vzz more positive, but uneven p orbitals, which aren't counted, often outweigh it.", "The gradient at Pt is what is left of large parts that cancel.", "At Ba1, Ba2, Cu, Al1 and Al2, a coarser mesh of k-points may change the gradient by up to a quarter, or by 0.04 × 10²¹ V/m² where it is small.", "Where the asymmetry is near 1, Vzz's sign and axis say little."]}, "run_times": {"this_property": ["r²SCAN single point with electric field gradients (8 atoms, 2,100 k-points): 1.7 min on 4 vCPUs (Intel Xeon).", "r²SCAN single point with electric field gradients on a coarser k-mesh as a check (8 atoms, 900 k-points): 99 s on 4 vCPUs (Intel Xeon).", "r²SCAN single point (8 atoms, 480 k-points): 44 s on 4 vCPUs (AMD EPYC).", "Together these used 16 vCPU-minutes."]}}